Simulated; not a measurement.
{"formula": "Hf4Au2CN", "space_group": "P-3m1", "property": "orbital make-up of the electronic states", "method": {"name": "r²SCAN, with Löwdin's projections of the states", "program": "our DFT code", "known_error": "In our tests on 61 crystals, our DFT code and VASP agreed within 0.05 eV on a centre and 1 point on a share nine times in ten, but another choice of orbitals often changes a share by 10 to 60% of itself, and typically moves a centre by 0.1 eV, or by 0.3 for an early metal's d and 0.7 for a metal's p."}, "notes": ["Our DFT code projects the states on free atoms' orbitals, made orthogonal by Löwdin's method, and our own script averages over energy, so counts and shares are approximate.", "A shell's centre is the mean energy of the middle 80% of its filled states, over all its element's atoms, and its marks are the means around their 10% and 90% points. Its count includes its share of the bonds, so a formally empty shell has one too.", "What a shell has below the lowest energy that is counted, as in the 2s bands of N, O and F, is left out, so its count can be short.", "Energies are from the Fermi level, and states are counted down to −12 eV. A shell may have gaps between its marks, so its centre is a mean and needn't be a level. Weight in a distant band can pull a mark far out, and the centre too.", "Densities of states are of both spins, and are converged to about 5%, except beside narrow peaks and in dips. Those at the Fermi level are averaged over about 0.1 eV, so beside a steep edge they take in its tail.", "The rest of the states lies in shells that aren't named, such as most elements' outer s, or in no orbital, as between the atoms. Most metals' empty p shells aren't projected on, so their neighbours' counts and shares take in part of that weight.", "These states are calculated without spin–orbit coupling, which would split Au 5d and Hf 5d."], "structure": {"cell": {"a": 3.263, "c": 13.975}, "sites": [["Hf", "2d", "1/3", "2/3", 0.0921], ["Hf", "2d", "1/3", "2/3", 0.4108], ["Au", "2d", "1/3", "2/3", 0.7477], ["C", "1a", 0, 0, 0], ["N", "1b", 0, 0, 0.5]], "relaxed_in": "r²SCAN", "starting_structure": "a calculated one from the Open Quantum Materials Database"}, "values": {"filled_shells": {"Hf 5d": {"electrons_per_atom": 2.8, "centre_eV": -2.94, "lower_mark_eV": -6.7, "upper_mark_eV": -0.3}, "Au 5d": {"electrons_per_atom": 9.5, "centre_eV": -4.83, "lower_mark_eV": -5.8, "upper_mark_eV": -3.4}, "C 2p": {"electrons_per_atom": 3.4, "centre_eV": -3.43, "lower_mark_eV": -5.4, "upper_mark_eV": -2.1}, "N 2p": {"electrons_per_atom": 4.1, "centre_eV": -5.58, "lower_mark_eV": -7.1, "upper_mark_eV": -4.0}}, "states_at_the_fermi_level_per_eV_per_atom": 0.57, "mean_states_per_eV_per_atom_in_ranges_from_the_fermi_level": {"−1.5 to 0 eV": 0.55, "−0.3 to 0 eV": 0.66, "0 to 0.3 eV": 0.4, "0 to 1.5 eV": 0.39}, "shares_at_the_fermi_level_percent": {"Hf 5d": 69, "Au 5d": 5, "C 2p": 3, "N 2p": 2, "the rest": 21}, "states_at_the_fermi_level_per_eV_per_atom_of_its_element": {"Hf 5d": 0.78, "Au 5d": 0.11, "C 2p": 0.16, "N 2p": 0.089}}, "ground_state": {"method": "r²SCAN", "program": "our DFT code", "energy_above_hull_meV_per_atom": 98, "magnetic_order": "none"}, "notes_on_the_results": {"notes": ["Within 1.5 eV of the Fermi level the density of states, per eV and atom and averaged over about 0.1 eV, is highest (0.76) at −0.30 eV. It stays above half of that from −0.53 to +0.18 eV. Within 1.5 eV of the Fermi level it is lowest (0.26) at +0.45 eV."]}, "run_times": {"this_property": ["Our DFT code, r²SCAN single point with density of states (8 atoms, 507 k-points, 2,645-point k-mesh for the density of states): 23 s on 16 vCPUs (Intel Xeon)."]}}